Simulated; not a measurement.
{"material": "amorphous SiO₂/largely crystalline HfO₂ with an oxide layer of 75% Ag and 25% Sr", "family": "dipole layers between amorphous silica and largely crystalline hafnia", "design": {"dopant": "Ag", "codopant": "Sr", "share": 25}, "added_cations_1e14_per_cm2": {"Ag": 5.44, "Sr": 1.81}, "method": "Learned potentials made this structure. NEP89 quenched the two films, and PET-MAD relaxed them, and then, with every mass set to 25 u, melted the middle of the stack at 5000 K, held it at 3200 K for 4.5 ps, cooled it to 1400 K in 9 ps and then to 100 K, and relaxed it. r²SCAN at 500 eV (PAW, Γ point, dipole correction) then relaxed it for up to 12 steps, towards 0.12 eV/Å. Atoms tagged 0 stayed where the potentials put them, and those tagged 2 moved as one body. The undoped stacks' and crystalline oxides' values were calculated beforehand in the DFT code, with the same PAW files. A threshold shift is the vacuum step of a blank, which is the same stack with a layer of HfO₂, less this stack's.", "check_against_measurements": "This method missed its check: for six elements, differences between mean shifts were 0.32 V off, where 0.25 was allowed and predicting no change gives 0.44. That supports a large change's direction, and not its size. The other quantities are unchecked. No measured shift was compared for Ag. Measured with Sr alone, in other stacks: the most negative of five caps of unknown dose (Kirsch et al., Applied Physics Letters, 2008), whose shifts were 0.25 to 0.6 V in size (Sivasubramani et al., VLSI Symposium 2007).", "limits": "There is no silicon channel, gate metal or fixed charge, and the layer was put at the interface by hand. The potentials have no explicit long-range electrostatics. PET-MAD's energies favour large dipoles more than r²SCAN's do, so it probably exaggerates differences between layers. The slab's free faces can set its gap. The melt's height is fixed by an assumed volume for each oxide, which the added thickness mostly repeats.", "note": "This is one small glass. Its step scatters from glass to glass by 0.6 to 1.2 V, depending on the layer, so only the mean of many is a prediction. A state's shares are as the DFT code divides it among the atoms, and another division would give other shares.", "zero_of_the_shifts": "The blank only adds HfO₂ to HfO₂, which should shift nothing, yet its vacuum step lies 0.26 ± 0.05 V from that of the stack with no layer, for an unknown cause. So the zero of these shifts is unsure by about that much, and those from the blank were mostly more negative than the measured ones.", "threshold_shift_of_all_cells_V": {"mean": -1.051, "standard_error": 0.075, "cells": 123, "mean_from_the_stack_with_no_layer": -0.787}, "r2SCAN": {"vacuum_step_hafnia_less_silica_eV": -0.581, "slab_gap_eV": 2.62, "highest_filled_state_shares": {"Si": 0.0, "O": 0.41, "Hf": 0.03, "Ag": 0.55, "Sr": 0.0}, "lowest_empty_state_shares": {"Si": 0.05, "O": 0.49, "Hf": 0.04, "Ag": 0.4, "Sr": 0.02}, "threshold_shift_V": -1.024, "largest_force_left_eV_per_angstrom": 0.626, "dopants": {"Ag": {"effective_coordination_number": 2.89, "oxygen_bond_angstrom": 2.252, "share_of_its_oxygens_on_Si": 0.44, "share_of_its_oxygens_on_Hf": 0.72}, "Sr": {"effective_coordination_number": 4.06, "oxygen_bond_angstrom": 2.447, "share_of_its_oxygens_on_Si": 0.88, "share_of_its_oxygens_on_Hf": 0.25}}, "Si_O_Si_bridges": 41, "oxygens_on_one_Si": 14, "O_O_bonds": 0}, "structure_from_the_learned_potentials": {"cell_angstrom": [10.5, 10.5, 29.0], "elements": "Si Si O O Si O O Si O Si Si Si O O O O Si Si O O O O Si O O O O O Si O Si O O O O O Si O Si O Si O O O O O O O O O Si O Si Si Si Si O Si O O O O O Si Si O O O O O O Si O Hf O Hf O O O O O O O O O Hf O Hf Hf O O O O O O Hf Hf O Hf Hf O O O O O O Hf Hf O Hf Hf Hf O O Hf O Hf O O Hf O Hf O O Hf Hf O Hf O O O O O O Hf O O O O Hf O Hf O O O Ag Ag O Sr O Ag O Sr Ag Ag O Ag", "tags": "0110000100011010001011010101101001010110101110000001011100011110110101012221211111212112122112121111211222211121222122222222121122211122112211111111111111111", "positions_angstrom": [[4.136, 7.156, 6.446], [6.973, 9.535, 12.236], [7.711, 2.102, 10.944], [8.192, 3.64, 8.765], [0.783, 10.255, 6.098], [3.46, 0.611, 9.13], [5.888, 6.121, 8.665], [5.213, 7.163, 12.057], [10.328, 5.417, 8.043], [1.398, 2.364, 6.592], [1.23, 7.497, 6.017], [7.931, 0.299, 15.02], [5.83, 8.477, 12.748], [1.045, 3.868, 6.168], [2.686, 2.684, 10.316], [9.166, 0.664, 8.963], [3.33, 0.616, 7.523], [4.938, 7.411, 9.062], [6.368, 6.092, 11.789], [4.761, 0.127, 6.984], [5.756, 2.132, 12.726], [2.386, 4.07, 19.563], [5.347, 4.935, 7.643], [3.036, 0.219, 11.737], [4.253, 4.158, 8.552], [7.747, 10.211, 13.497], [7.31, 9.97, 7.199], [1.415, 6.519, 9.898], [9.362, 7.803, 11.395], [4.71, 5.647, 6.327], [8.556, 3.265, 10.27], [0.608, 2.029, 7.973], [0.932, 1.259, 5.463], [1.068, 0.563, 10.128], [3.703, 7.352, 8.005], [4.074, 4.581, 11.271], [5.804, 9.42, 7.268], [5.289, 2.425, 10.165], [0.241, 5.492, 16.54], [8.168, 1.87, 6.818], [0.006, 1.467, 9.348], [9.794, 10.191, 6.695], [8.062, 8.77, 11.338], [6.209, 0.061, 11.251], [3.917, 6.62, 12.869], [0.265, 6.257, 5.574], [1.03, 7.616, 7.647], [5.348, 8.243, 6.199], [2.071, 10.156, 7.116], [5.714, 8.797, 8.771], [7.937, 3.423, 7.191], [10.105, 2.733, 10.298], [8.584, 0.428, 7.442], [2.632, 1.035, 10.472], [4.087, 3.508, 10.054], [3.509, 5.0, 12.775], [6.418, 3.913, 7.014], [10.377, 4.962, 6.481], [2.784, 7.264, 5.589], [4.508, 7.504, 10.605], [0.117, 8.425, 12.173], [1.416, 4.413, 16.839], [7.432, 4.453, 13.559], [0.256, 6.779, 8.812], [6.192, 1.671, 11.281], [8.459, 4.611, 11.102], [2.973, 2.084, 6.893], [9.567, 7.434, 9.773], [0.846, 8.879, 5.247], [1.965, 4.738, 12.976], [8.918, 4.305, 6.236], [7.731, 5.395, 12.322], [3.535, 0.372, 23.689], [10.155, 7.37, 22.225], [6.021, 2.12, 21.925], [8.749, 5.715, 19.631], [6.018, 5.619, 21.932], [4.753, 5.436, 17.914], [1.647, 1.719, 18.773], [4.893, 3.834, 20.058], [4.363, 4.29, 13.955], [9.543, 4.775, 15.732], [0.77, 9.118, 21.933], [10.099, 7.392, 20.067], [0.767, 5.62, 21.939], [0.657, 7.724, 18.368], [5.048, 1.729, 15.573], [2.242, 2.121, 23.317], [3.524, 9.032, 19.472], [8.783, 3.869, 23.694], [8.744, 2.125, 21.73], [4.67, 7.412, 20.135], [7.142, 2.058, 17.679], [3.497, 2.127, 21.733], [9.848, 0.216, 19.949], [10.154, 3.87, 22.222], [3.42, 2.191, 19.661], [6.781, 10.135, 15.934], [8.356, 3.193, 16.47], [5.94, 3.122, 14.383], [6.02, 9.119, 21.93], [6.947, 10.18, 18.896], [6.547, 4.093, 16.159], [3.495, 9.118, 21.737], [3.533, 3.869, 23.692], [8.741, 5.619, 21.737], [2.241, 5.618, 23.322], [8.475, 9.212, 19.585], [7.792, 1.978, 14.952], [5.768, 0.459, 17.395], [2.24, 9.118, 23.32], [0.287, 0.352, 17.773], [8.783, 0.372, 23.684], [8.782, 7.37, 23.695], [7.49, 9.118, 23.318], [9.687, 9.072, 17.903], [10.158, 0.37, 22.217], [6.342, 3.868, 23.743], [3.492, 5.619, 21.735], [7.492, 2.121, 23.314], [3.532, 7.369, 23.69], [4.908, 0.37, 22.219], [6.344, 0.372, 23.743], [1.092, 3.868, 23.749], [3.712, 5.663, 19.585], [7.49, 5.618, 23.32], [7.65, 7.306, 19.272], [0.704, 3.528, 18.626], [1.095, 0.371, 23.743], [1.092, 7.372, 23.753], [6.342, 7.37, 23.746], [1.425, 10.428, 16.258], [4.241, 0.365, 20.087], [2.44, 7.052, 18.938], [4.904, 3.869, 22.218], [8.744, 9.116, 21.735], [4.574, 2.169, 18.063], [9.95, 2.316, 17.482], [0.77, 2.122, 21.93], [4.904, 7.368, 22.219], [1.636, 9.458, 18.819], [5.866, 3.794, 18.072], [4.469, 9.416, 17.78], [9.995, 3.983, 20.119], [10.246, 5.652, 18.142], [1.008, 4.579, 10.858], [10.427, 5.002, 13.587], [8.863, 6.592, 12.47], [0.304, 8.992, 14.636], [0.652, 7.035, 16.279], [7.998, 1.886, 19.711], [7.748, 4.436, 18.482], [2.196, 8.512, 11.02], [3.15, 3.599, 15.764], [3.195, 0.814, 15.73], [9.381, 0.045, 15.626], [5.919, 7.569, 17.83]]}, "structure_after_r2SCAN": {"cell_angstrom": [10.5, 10.5, 29.0], "elements": "Si Si O O Si O O Si O Si Si Si O O O O Si Si O O O O Si O O O O O Si O Si O O O O O Si O Si O Si O O O O O O O O O Si O Si Si Si Si O Si O O O O O Si Si O O O O O O Si O Hf O Hf O O O O O O O O O Hf O Hf Hf O O O O O O Hf Hf O Hf Hf O O O O O O Hf Hf O Hf Hf Hf O O Hf O Hf O O Hf O Hf O O Hf Hf O Hf O O O O O O Hf O O O O Hf O Hf O O O Ag Ag O Sr O Ag O Sr Ag Ag O Ag", "tags": "0110000100011010001011010101101001010110101110000001011100011110110101012221211111212112122112121111211222211121222122222222121122211122112211111111111111111", "positions_angstrom": [[4.136, 7.156, 6.446], [7.054, 9.782, 12.147], [7.81, 2.366, 11.072], [8.192, 3.64, 8.765], [0.783, 10.255, 6.098], [3.46, 0.611, 9.13], [5.888, 6.121, 8.665], [5.348, 7.313, 11.993], [10.328, 5.417, 8.043], [1.398, 2.364, 6.592], [1.23, 7.497, 6.017], [8.366, 0.596, 14.756], [5.936, 8.674, 12.595], [1.045, 3.868, 6.168], [2.797, 2.721, 10.383], [9.166, 0.664, 8.963], [3.33, 0.616, 7.523], [4.938, 7.411, 9.062], [6.561, 6.323, 11.623], [4.761, 0.127, 6.984], [5.77, 2.3, 12.678], [2.906, 4.728, 19.382], [5.347, 4.935, 7.643], [2.977, 0.216, 11.756], [4.253, 4.158, 8.552], [7.534, 10.634, 13.404], [7.31, 9.97, 7.199], [1.415, 6.455, 9.871], [9.527, 8.057, 11.343], [4.71, 5.647, 6.327], [8.664, 3.43, 10.268], [0.608, 2.029, 7.973], [0.932, 1.259, 5.463], [1.093, 0.629, 10.118], [3.703, 7.352, 8.005], [4.22, 4.669, 11.256], [5.804, 9.42, 7.268], [5.417, 2.531, 10.089], [0.645, 6.119, 16.384], [8.168, 1.87, 6.818], [-0.006, 1.5, 9.352], [9.794, 10.191, 6.695], [8.278, 9.081, 11.365], [6.316, 0.246, 11.073], [4.183, 6.698, 12.92], [0.265, 6.257, 5.574], [1.03, 7.616, 7.647], [5.348, 8.243, 6.199], [2.071, 10.156, 7.116], [5.714, 8.797, 8.771], [7.937, 3.423, 7.191], [10.173, 2.804, 10.267], [8.584, 0.428, 7.442], [2.66, 1.088, 10.496], [4.18, 3.563, 10.074], [3.763, 5.098, 12.798], [6.418, 3.913, 7.014], [10.377, 4.962, 6.481], [2.784, 7.264, 5.589], [4.486, 7.543, 10.592], [0.39, 8.586, 11.973], [1.82, 5.034, 16.705], [7.674, 4.638, 13.35], [0.256, 6.779, 8.812], [6.293, 1.844, 11.268], [8.674, 4.877, 10.92], [2.973, 2.084, 6.893], [9.652, 7.618, 9.716], [0.846, 8.879, 5.247], [2.232, 4.816, 13.084], [8.918, 4.305, 6.236], [7.933, 5.63, 12.157], [4.047, 1.018, 23.564], [10.666, 8.016, 22.1], [6.533, 2.766, 21.8], [9.249, 6.344, 19.484], [6.53, 6.265, 21.807], [5.31, 6.077, 17.78], [2.188, 2.387, 18.73], [5.411, 4.473, 19.924], [4.689, 4.412, 13.932], [9.948, 5.355, 15.615], [1.281, 9.764, 21.808], [10.628, 8.018, 19.913], [1.279, 6.267, 21.813], [1.166, 8.346, 18.178], [5.618, 1.908, 15.532], [2.754, 2.767, 23.192], [4.064, 9.655, 19.367], [9.295, 4.515, 23.568], [9.256, 2.771, 21.604], [5.187, 8.043, 20.011], [7.699, 2.643, 17.606], [4.009, 2.773, 21.608], [10.391, 0.864, 19.871], [10.666, 4.516, 22.097], [3.991, 2.856, 19.527], [7.524, 10.557, 16.032], [8.851, 3.661, 16.279], [6.332, 3.306, 14.287], [6.531, 9.765, 21.805], [7.474, 10.799, 18.929], [6.97, 4.461, 15.956], [4.007, 9.764, 21.611], [4.044, 4.516, 23.566], [9.253, 6.265, 21.612], [2.752, 6.265, 23.197], [9.016, 9.806, 19.488], [8.297, 2.311, 14.844], [6.37, 0.98, 17.334], [2.752, 9.764, 23.195], [0.886, 0.993, 17.884], [9.295, 1.018, 23.558], [9.294, 8.016, 23.57], [8.001, 9.764, 23.193], [10.215, 9.757, 17.801], [10.669, 1.016, 22.091], [6.854, 4.515, 23.618], [4.004, 6.265, 21.61], [8.003, 2.767, 23.188], [4.044, 8.015, 23.565], [5.419, 1.016, 22.094], [6.856, 1.018, 23.618], [1.604, 4.514, 23.624], [4.233, 6.313, 19.425], [8.001, 6.264, 23.195], [8.141, 7.938, 19.199], [1.205, 4.18, 18.494], [1.606, 1.017, 23.618], [1.604, 8.018, 23.628], [6.853, 8.016, 23.62], [1.773, 11.069, 16.183], [4.768, 1.008, 19.956], [2.965, 7.679, 18.736], [5.416, 4.516, 22.093], [9.255, 9.762, 21.61], [5.113, 2.78, 17.906], [10.463, 2.892, 17.366], [1.281, 2.768, 21.805], [5.416, 8.014, 22.094], [2.178, 10.067, 18.746], [6.387, 4.413, 17.9], [5.006, 9.998, 17.673], [10.509, 4.642, 19.986], [10.71, 6.32, 17.993], [1.183, 4.587, 10.98], [10.826, 5.794, 13.383], [9.026, 6.839, 12.383], [1.225, 9.655, 14.214], [1.126, 7.64, 16.104], [8.472, 2.562, 19.629], [8.251, 5.095, 18.282], [2.186, 8.668, 10.431], [3.295, 3.964, 15.582], [3.672, 1.232, 15.779], [9.855, 0.168, 14.712], [6.54, 8.177, 17.572]]}, "run_times": ["melt and quench of 2 cells with the learned potential PET-MAD, 64 runs (157 atoms): 2,708 to 5,599 s each on 4 vCPUs (AMD EPYC, Intel Xeon).", "r²SCAN relaxation, 125 runs (157 atoms): 108 to 845 s each on 16 vCPUs (AMD EPYC, Intel Xeon).", "HSE06 single point, 4 runs (157 atoms): 424 to 968 s each on 16 vCPUs (AMD EPYC, Intel Xeon)."]}